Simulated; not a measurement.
{"formula": "YScZr2", "space_group": "Amm2", "property": "orbital make-up of the electronic states", "method": {"name": "r²SCAN, with Löwdin's projections of the states", "program": "our DFT code", "known_error": "In our tests on 61 crystals, our DFT code and VASP agreed within 0.05 eV on a centre and 1 point on a share nine times in ten, but another choice of orbitals often changes a share by 10 to 60% of itself, and typically moves a centre by 0.1 eV, or by 0.3 for an early metal's d and 0.7 for a metal's p."}, "notes": ["Our DFT code projects the states on free atoms' orbitals, made orthogonal by Löwdin's method, and our own script averages over energy, so counts and shares are approximate.", "A shell's centre is the mean energy of the middle 80% of its filled states, over all its element's atoms, and its marks are the means around their 10% and 90% points. Its count includes its share of the bonds, so a formally empty shell has one too.", "Energies are from the Fermi level, and states are counted down to −17 eV. A shell may have gaps between its marks, so its centre is a mean and needn't be a level. Weight in a distant band can pull a mark far out, and the centre too.", "Densities of states are of both spins, and are converged to about 5%, except beside narrow peaks and in dips. Those at the Fermi level are averaged over about 0.1 eV, so beside a steep edge they take in its tail.", "The rest of the states lies in shells that aren't named, such as most elements' outer s, or in no orbital, as between the atoms. Most metals' empty p shells aren't projected on, so their neighbours' counts and shares take in part of that weight.", "The d shells of Y and Sc are wide enough to take in part of the neighbours' states, so their weight in the filled states and at the Fermi level can be too high."], "structure": {"cell": {"a": 5.124, "b": 3.302, "c": 12.212}, "sites": [["Y", "2a", 0, 0, 0], ["Sc", "2b", 0.5, 0, 0.3526], ["Zr", "2a", 0, 0, 0.7344], ["Zr", "2b", 0.5, 0, 0.6314]], "relaxed_in": "r²SCAN", "starting_structure": "a calculated one from the Alexandria database"}, "values": {"filled_shells": {"Y 4d": {"electrons_per_atom": 2.1, "centre_eV": -1.16, "lower_mark_eV": -2.3, "upper_mark_eV": -0.2}, "Sc 3d": {"electrons_per_atom": 1.7, "centre_eV": -0.94, "lower_mark_eV": -2.1, "upper_mark_eV": -0.2}, "Zr 4d": {"electrons_per_atom": 3.2, "centre_eV": -1.12, "lower_mark_eV": -2.2, "upper_mark_eV": -0.3}}, "states_at_the_fermi_level_per_eV_per_atom": 0.93, "mean_states_per_eV_per_atom_in_ranges_from_the_fermi_level": {"−1.5 to 0 eV": 1.36, "−0.3 to 0 eV": 1.21, "0 to 0.3 eV": 0.74, "0 to 1.5 eV": 1.23}, "shares_at_the_fermi_level_percent": {"Zr 4d": 45, "Sc 3d": 22, "Y 4d": 20, "the rest": 13}, "states_at_the_fermi_level_per_eV_per_atom_of_its_element": {"Y 4d": 0.74, "Sc 3d": 0.83, "Zr 4d": 0.83}}, "ground_state": {"method": "r²SCAN", "program": "our DFT code", "energy_above_hull_meV_per_atom": 60, "magnetic_order": "none"}, "notes_on_the_results": {"notes": ["Within 1.5 eV of the Fermi level the density of states, per eV and atom and averaged over about 0.1 eV, is highest (1.90) at −0.80 eV. It stays above half of that from −1.68 to −0.03 eV, which reaches beyond those 1.5 eV. Within 1.5 eV of the Fermi level it is lowest (0.61) at +0.35 eV."]}, "run_times": {"this_property": ["Our DFT code, r²SCAN single point with density of states (4 atoms, 847 k-points, 5,733-point k-mesh for the density of states): 14 s on 16 vCPUs (AMD EPYC)."]}}